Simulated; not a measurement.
{"formula": "Li2BiSbSe4", "space_group": "P2/m", "property": "refractive index and optical absorption", "method": {"name": "r²SCAN with spin–orbit coupling, by independent particles, with the shift that would give HSE06's gap without the coupling, and without excitons, local fields or phonons", "program": "dft", "known_error": "In our tests it missed 15 measured gaps of compounds of Tl, Pb or Bi by 0.4 eV on average, mostly too low, and eight refractive indices were 4% too high."}, "notes": ["Each transition is smeared by 0.1 eV, which limits how well an onset is placed.", "The remaining notes are on the crystal's structure and ground state.", "The ground state's two gaps alone don't show whether spin–orbit coupling has inverted the bands.", "Without spin–orbit coupling, the gap in r²SCAN of a compound of Pb, Bi or Po can be far wider than the real one, as it is in PbTe and Bi₂Te₃.", "With spin–orbit coupling a gap in r²SCAN is usually too narrow, unless the bands are inverted, so it needn't be nearer the real one than the gap without."], "caution": "Some of these results are doubtful; see the notes after them.", "values": {"refractive_index_at_long_wavelengths": 3.68, "electronic_permittivity": 13.5, "refractive_index_at_589_nm": 4.31, "refractive_index_at_589_nm_by_polarisation": {"at 4° from a": 4.14, "nearly perpendicular to the ab plane": 4.35, "along b": 4.46}, "birefringence_at_long_wavelengths": 0.244, "birefringence_at_589_nm": 0.324, "abbe_number": null, "onset_of_direct_absorption_at_1_per_μm_eV": 1.03, "onset_above_band_gap_eV": 0.13, "onset_of_direct_absorption_at_10_per_μm_eV": 1.73, "direct_absorption_at_589_nm_per_μm": 13, "efficiency_of_an_ideal_solar_cell_0.5_μm_thick_by_direct_absorption_percent": 25.8}, "structure": {"cell": {"a": 7.001, "b": 4.081, "c": 7.071, "beta": 109.67}, "sites": [["Li", "1a", 0, 0, 0], ["Li", "1f", 0, 0.5, 0.5], ["Bi", "1e", 0.5, 0.5, 0], ["Sb", "1g", 0.5, 0, 0.5], ["Se", "2m", 0.2383, 0, 0.7409], ["Se", "2n", 0.2413, 0.5, 0.2521]], "relaxed_in": "r²SCAN", "starting_structure": "a calculated one from the Alexandria database"}, "ground_state": {"method": "r²SCAN", "program": "dft", "energy_above_hull_meV_per_atom": 11, "magnetic_order": "none"}, "notes_on_the_results": {"notes": ["Every transition is moved up by 0.19 eV, which without the coupling would make the least direct gap 1.29 eV, as in HSE06. The coupling narrows r²SCAN's least direct gap by 0.39 eV, to 0.72 eV, which the shift makes 0.91 eV. It narrows r²SCAN's band gap by 0.37 eV, and the same change turns the 1.27 eV in HSE06 into 0.90 eV.", "The polarisations' onsets lie close together: their spread, from where one reaches 1 per μm to where all do, is 0.01 eV.", "Up to 8 eV, the mean ε₂, smoothed by 0.1 eV, has peaks of 24 at 3.0 eV and 4.3 at 6.5 eV.", "Light of 589 nm lies above the direct gap, so the index there is the real part of a complex one, which we haven't tested and which can change fast with the wavelength. The mean index rises by 0.6352 from 656 to 486 nm, for an Abbe number of 5.2, which doesn't count, since the crystal absorbs at or near those wavelengths.", "Sunlight (AM1.5G) offers 52.1 mA/cm² above the band gap of 0.90 eV, of which a film 500 nm thick on a mirror, with no reflection at its front, absorbs 45.8. With only the radiative loss of a perfect absorber with that gap, a film's efficiency would be 25.8%.", "Without the coupling, by the same functional and shift, absorption would reach 1 per μm at 1.70 eV, which is 0.43 eV above its band gap of 1.27 eV; the spread between polarisations would be 0.46 eV; at 589 nm the absorption would be 7.7 per μm and the index 4.52; a film's efficiency would be 23.6%."]}, "run_times": {"this_property": ["r²SCAN single point (8 atoms, 54 k-points): 9 s on 4 vCPUs (Intel Xeon).", "HSE06 single point with band energies (8 atoms, 80 k-points, bands at 7 k-points): 46 s on 16 vCPUs (Intel Xeon).", "r²SCAN+SOC single point with band energies (8 atoms, 54 k-points, with a search for the band edges over many further k-points): 10 s on 16 vCPUs (Intel Xeon).", "r²SCAN+SOC single point with independent-particle optics (8 atoms, 250 k-points, 2,000-point k-mesh for the optics, 172 bands): 2.8 min on 16 vCPUs (AMD EPYC).", "r²SCAN single point with independent-particle optics (8 atoms, 250 k-points, 2,000-point k-mesh for the optics, 86 bands): 51 s on 16 vCPUs (Intel Xeon).", "r²SCAN single point with independent-particle optics (8 atoms, 96 k-points, 24-point k-mesh for the optics, 86 bands, k·p interpolation between the k-points): 55 s on 4 vCPUs (Intel Xeon).", "Together these used 78 vCPU-minutes."]}}